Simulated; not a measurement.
{"material": "amorphous Al₂O₃", "defect": "Se in place of Al", "method": "These results are calculated by density functional theory, in the hybrid HSE06 unless a key names another functional. The film is modelled by 6 periodic cells, with no surface, which were chosen from 8 for a low energy and a wide gap. First the learned potential PET-MAD-S 1.6 quenched them from the melt at about 60 K/ps, with springs to keep hot anions from pairing. r²SCAN then aged each by keeping whichever of over 100 local disturbances lowered it, and r²SCAN+rVV10 relaxed it to zero stress. Plain r²SCAN then relaxed its atoms once more. Each site is a random Al atom of a cell. The film only relaxes about the defect, and isn't melted or annealed with it, so an impurity that was there during growth may be bonded otherwise. Our plane-wave PAW DFT code relaxed each charge at fixed volume and spin, first in r²SCAN (500 eV) from distorted starts and from the neighbouring charges' structures, and then in HSE06 (450 eV) from the best of those, at the k-point (¼, ¼, ¼), with Γ too for the band edges. Spin–orbit coupling and zero-point motion are left out. Charged cells have Kumagai and Oba's correction, and vertical levels that of Gake et al., both in our own code, with the film's dielectric constants from perturbation theory in r²SCAN, at Γ in one to three of its cells.", "known_error": "In our tests, mostly on vacancies, H and main-group guests in oxides and nitrides, a site's thermodynamic level in HSE06 moved by 0.05 eV in VASP at the same structures (root mean square), by 0.2 in a cell four times as large, and by 0.2 with 60% more starts, which moved a mean of six sites by 0.1. Most hardly moved, and a few by 1 eV or more. Those starts moved HSE06's vertical levels by 0.4 eV, and formation energies in both HSE06 and r²SCAN by 0.2, apart from two sites in Si₃N₄. Where we compared them, HSE06's gaps of such cells lay from about 1.5 eV under measured ones (SiO₂ and AlN) to about 1 over (Nb₂O₅), so whether a level near an edge is in a real film's gap isn't settled.", "check_against_measurements": "In HSE06, eleven vertical levels in amorphous oxides were 0.9 eV from measured absorption, photoemission and detrapping energies (root mean square), which misses our bar of 0.6, though an absorption also has the attraction that these leave out. The error in a change was 1.2 eV, against 2.1 for predicting none. HSE06's thermodynamic levels in two silicate glasses failed against redox potentials in melts: under 80% of pairs were in order, and changes were worse than predicting none. A melt compensates each charge and these cells don't, and the errors follow the defect's charge, by about 1 eV for each unit.", "definitions": "A level is the Fermi level at which two relaxed charges are equal in energy, whatever barrier lies between them. A vertical level keeps the atoms of its first charge, and has no attraction between electron and hole. Each method's edges are its own highest filled and lowest empty levels of the same cell with nothing added. They can be tail states, and they and the film's own traps can lie on the miscoordinated atoms that a fast quench leaves. U is the level at which a charge gains an electron less that at which it loses one. It is given only at sites where every carrier is on or beside the defect, and the spin on the Se changes in both steps with no bond between anions made or broken, so its mean needn't be the difference of the mean levels. A carrier counts as spread if under about half of it lies in a sphere of 15 atoms' volume. So small a cell can't hold a shallow, hydrogen-like state. A state with no unpaired electron is spin-restricted. Each method has its own state of each charge, which is the lowest that it found, except that one with a spread carrier has to be 0.7 eV lower to count, and one with a carrier trapped elsewhere 0.5 eV. Charges that weren't tried can be lower, as the film itself can trap further carriers. A bond is any contact within 0.45 Å of the covalent radii's sum that no third atom bridges at over 80°. Formation energies have the Fermi level at the method's own valence edge, and exchange atoms with trigonal Se and fcc Al. They leave out what the glass itself gained, where undoing the defect shows a gain. If the Se held all the change, its formal valence would be the charge plus 3. An atom's spin or share is that in its Voronoi cell.", "charges_tried": ["+3", "+2", "+1", "0"], "site": "4 of 6", "place_angstrom": [8.49, 5.01, 8.98], "bonds_of_the_Al_that_was_there_in_r2scan": "O at 1.81, O at 1.86, O at 1.87, O at 1.91, O at 2.00 Å", "the_host_cells_atoms_by_number_of_bonds_in_r2scan": {"Al": {"4": 21, "5": 19, "6": 4}, "O": {"2": 3, "3": 55, "4": 8}}, "structure_before_relaxing_made_from_the_r2scan_host": {"lattice_angstrom": [[10.424, -0.027, -0.093], [-0.027, 10.313, 0.183], [-0.093, 0.183, 10.787]], "positions_angstrom": {"Al1": [9.85, 7.89, 7.23], "Al2": [8.38, 10.27, 3.46], "Al3": [8.18, 6.14, 5.24], "Al4": [0.93, 5.05, 7.98], "Al5": [5.69, 5.9, 3.45], "Al6": [1.79, 2.8, 6.66], "Al7": [2.08, 7.62, 9.2], "Al8": [0.08, 8.21, 1.06], "Al9": [9.79, 3.28, 1.02], "Al10": [8.71, 2.98, 4.95], "Al11": [10.12, 2.55, 9.22], "Al12": [8.47, 6.77, 2.45], "Al13": [10.08, 0.54, 0.66], "Al14": [3.24, 4.98, 10.33], "Al15": [7.33, 9.26, 1.21], "Al16": [2.07, 2.69, 1.3], "Al17": [3.7, 8.1, 3.71], "Al18": [0.57, 10.31, 8.27], "Al19": [4.55, 8.71, 7.82], "Al20": [1.11, 3.77, 4.0], "Al21": [7.0, 4.53, 1.14], "Al22": [7.27, 2.22, 7.83], "Al23": [0.56, 6.94, 4.16], "Al24": [3.09, 0.66, 7.78], "Al25": [1.94, 8.87, 6.0], "Al26": [5.42, 0.74, 9.89], "Al27": [2.8, 9.81, 0.2], "Al28": [8.32, 0.25, 6.35], "Al29": [4.83, 7.76, 10.85], "Al30": [5.78, 5.76, 9.36], "Al31": [1.36, 9.85, 2.83], "Al32": [4.83, 2.98, 2.82], "Al33": [5.96, 4.3, 5.68], "Al34": [7.58, 2.14, 2.01], "Al35": [8.29, 9.9, 9.42], "Al36": [4.92, 10.07, 2.38], "Al37": [0.58, 5.84, 0.12], "Al38": [6.44, 8.54, 5.09], "Al39": [7.16, 7.53, 7.83], "Al40": [3.32, 6.19, 6.44], "Al41": [2.79, 5.4, 2.52], "Al42": [4.75, 3.17, 8.2], "Al43": [2.83, 1.24, 3.98], "O44": [5.56, 4.17, 3.92], "O45": [1.97, 10.01, 4.57], "O46": [4.52, 1.31, 3.33], "O47": [7.72, 4.46, 5.35], "O48": [6.88, 5.97, 2.14], "O49": [10.33, 3.52, 5.09], "O50": [4.58, 10.24, 8.76], "O51": [5.96, 8.41, 6.79], "O52": [3.22, 9.2, 2.4], "O53": [8.24, 1.85, 3.64], "O54": [3.39, 2.39, 7.51], "O55": [9.81, 0.73, 9.14], "O56": [4.82, 5.53, 5.99], "O57": [9.09, 9.28, 0.43], "O58": [5.7, 8.5, 1.32], "O59": [8.51, 8.28, 8.72], "O60": [3.24, 8.37, 10.4], "O61": [0.69, 3.5, 2.28], "O62": [7.19, 5.14, 10.3], "O63": [3.4, 7.29, 7.88], "O64": [0.7, 7.7, 10.39], "O65": [2.95, 3.34, 10.73], "O66": [8.33, 1.98, 6.3], "O67": [3.35, 9.64, 6.79], "O68": [8.52, 3.22, 8.68], "O69": [0.81, 8.07, 2.81], "O70": [9.85, 5.92, 7.98], "O71": [3.28, 3.71, 2.51], "O72": [7.43, 0.41, 7.87], "O73": [9.67, 6.57, 1.18], "O74": [8.33, 7.39, 6.39], "O75": [7.07, 5.76, 8.03], "O76": [0.75, 3.31, 8.11], "O77": [4.43, 4.73, 8.86], "O78": [4.77, 5.8, 0.14], "O79": [2.07, 4.93, 6.65], "O80": [6.86, 10.19, 10.44], "O81": [9.73, 9.74, 6.96], "O82": [2.08, 0.24, 9.22], "O83": [9.32, 6.28, 3.92], "O84": [8.41, 3.87, 1.92], "O85": [2.13, 5.55, 0.95], "O86": [8.74, 1.76, 0.73], "O87": [8.11, 8.49, 2.66], "O88": [1.13, 9.77, 0.95], "O89": [5.97, 3.09, 6.9], "O90": [7.7, 9.79, 5.05], "O91": [1.84, 5.76, 9.33], "O92": [1.09, 8.53, 7.98], "O93": [2.3, 2.68, 4.87], "O94": [6.9, 0.36, 2.12], "O95": [0.58, 2.12, 0.19], "O96": [2.08, 1.26, 2.37], "O97": [9.89, 4.59, 10.34], "O98": [0.5, 7.74, 5.73], "O99": [5.18, 9.02, 3.98], "O100": [2.96, 7.53, 5.2], "O101": [1.43, 1.04, 6.93], "O102": [5.89, 2.27, 9.2], "O103": [5.72, 7.63, 9.23], "O104": [1.58, 5.5, 3.81], "O105": [10.02, 0.15, 2.51], "O106": [4.37, 0.39, 0.47], "O107": [6.69, 6.85, 4.54], "O108": [6.06, 3.04, 1.57], "O109": [4.11, 6.49, 2.99], "Se110": [8.49, 5.01, 8.98]}}, "gap_in_hse06_ev": 5.44, "gap_in_r2scan_ev": 4.34, "levels": [{"charges": "+3/+2", "above_valence_edge_in_hse06_ev": 0.05, "below_conduction_edge_in_hse06_ev": 5.38, "above_valence_edge_in_r2scan_ev": -0.94}, {"charges": "+2/+1", "above_valence_edge_in_hse06_ev": 0.11, "below_conduction_edge_in_hse06_ev": 5.33, "above_valence_edge_in_r2scan_ev": -0.75}, {"charges": "+1/0", "above_valence_edge_in_hse06_ev": 3.45, "below_conduction_edge_in_hse06_ev": 1.98, "above_valence_edge_in_r2scan_ev": 2.56}], "vertical_levels": [{"from_charge": "+3", "to_charge": "+2", "above_valence_edge_in_hse06_ev": 2.19, "below_conduction_edge_in_hse06_ev": 3.24}, {"from_charge": "+2", "to_charge": "+1", "above_valence_edge_in_hse06_ev": 1.84, "below_conduction_edge_in_hse06_ev": 3.6}, {"from_charge": "+1", "to_charge": "0", "above_valence_edge_in_hse06_ev": 5.72, "below_conduction_edge_in_hse06_ev": -0.28, "notes_on_hse06": ["Here it lies within the conduction band."]}, {"from_charge": "0", "to_charge": "+1", "above_valence_edge_in_hse06_ev": 1.25, "below_conduction_edge_in_hse06_ev": 4.19}], "u_by_charge_in_hse06_ev": {"+2": 0.06, "+1": 3.34}, "gained_by_the_glass_itself_in_hse06_ev": 0.06, "gained_by_the_glass_itself_in_r2scan_ev": 0.06, "states_in_hse06": [{"charge": "+3", "unpaired_electrons": 0, "lowest_of_the_charges_tried_at_fermi_levels": "below 0.05 eV", "formation_energy_in_r2scan_ev": 6.9, "correction_included_in_hse06_ev": 2.21, "bonds_of_the_added_Se": "O at 1.61, O at 1.70, O at 1.79, O at 1.80, O at 1.82 Å", "other_minima": [{"uncorrected_energy_over_this_in_hse06_ev": -0.04, "unpaired_electrons": 2, "carriers": "some trapped elsewhere in the film"}], "unpaired_electrons_tried_in_either_method": [0, 2], "starts": {"HSE06": 2, "r²SCAN": 17}, "largest_force_ev_per_angstrom": 0.022, "relaxed_positions_of_atoms_that_moved_over_0.15_angstrom": {"Al1": [9.8, 8.16, 7.02], "Al5": [5.65, 6.03, 3.34], "Al9": [9.86, 3.11, 1.01], "Al11": [12.13, 2.35, 9.46], "Al13": [10.1, 0.52, 0.19], "Al17": [3.51, 8.21, 3.63], "Al18": [0.4, 10.42, 8.12], "Al21": [7.12, 4.46, 1.28], "Al22": [7.13, 2.18, 7.77], "Al27": [2.87, 9.83, 0.43], "Al28": [8.17, 0.31, 6.28], "Al38": [6.29, 8.54, 5.06], "O44": [5.47, 4.31, 3.87], "O45": [2.2, 9.89, 4.48], "O49": [10.43, 3.37, 5.23], "O52": [3.27, 9.25, 2.19], "O55": [9.81, 0.53, 9.17], "O56": [4.84, 5.48, 6.22], "O65": [2.78, 3.35, 10.59], "O68": [8.32, 3.28, 8.69], "O69": [0.97, 8.04, 2.81], "O70": [9.66, 5.53, 8.08], "O71": [3.36, 3.73, 2.35], "O74": [8.39, 7.25, 6.43], "O75": [7.18, 5.67, 8.18], "O76": [0.92, 3.21, 8.22], "O81": [9.66, 9.9, 6.76], "O82": [2.18, 0.66, 9.38], "O86": [8.84, 1.66, 0.77], "O92": [1.02, 8.69, 7.99], "O97": [9.73, 4.66, 10.37], "O105": [10.04, 0.03, 2.81], "Se110": [8.48, 4.84, 9.08]}}, {"charge": "+2", "unpaired_electrons": 1, "carriers": "on or beside the defect", "lowest_of_the_charges_tried_at_fermi_levels": "above 0.05 eV and below 0.11 eV", "formation_energy_in_r2scan_ev": 5.96, "correction_included_in_hse06_ev": 0.99, "bonds_of_the_added_Se": "O at 1.63, O at 1.79, O at 1.85, O at 2.00, O at 2.05 Å", "atoms_with_most_spin": [{"atom": "Se110", "spin": 0.26}, {"atom": "O97", "spin": 0.19, "from_the_added_atom_angstrom": 2.0, "bonds": "Al at 1.79, Al at 1.85, Se at 2.05 Å"}, {"atom": "O70", "spin": 0.17, "from_the_added_atom_angstrom": 1.8, "bonds": "Al at 1.78, Se at 1.79 Å"}, {"atom": "O62", "spin": 0.17, "from_the_added_atom_angstrom": 2.0, "bonds": "Al at 1.72, Al at 1.80, Se at 2.00 Å"}], "other_minima": [{"uncorrected_energy_over_this_in_hse06_ev": -0.41, "unpaired_electrons": 1, "carriers": "some trapped elsewhere in the film"}], "unpaired_electrons_tried_in_either_method": [1], "starts": {"HSE06": 2, "r²SCAN": 22}, "largest_force_ev_per_angstrom": 0.008, "relaxed_positions_of_atoms_that_moved_over_0.15_angstrom": {"Al1": [9.81, 8.13, 7.08], "Al11": [12.05, 2.34, 9.53], "Al13": [10.07, 0.49, 0.37], "Al16": [2.09, 2.71, 1.46], "Al17": [3.58, 8.16, 3.63], "Al18": [0.4, 10.42, 8.17], "Al27": [2.87, 9.83, 0.42], "Al28": [8.18, 0.31, 6.31], "O45": [2.09, 9.94, 4.52], "O49": [10.39, 3.41, 5.21], "O52": [3.26, 9.24, 2.24], "O55": [9.85, 0.52, 9.26], "O56": [4.84, 5.53, 6.16], "O62": [7.0, 5.03, 10.33], "O65": [2.74, 3.34, 10.61], "O68": [8.35, 3.45, 8.58], "O70": [9.75, 5.58, 7.87], "O76": [0.98, 3.21, 8.24], "O81": [9.67, 9.89, 6.8], "O82": [2.21, 0.69, 9.4], "O92": [1.02, 8.69, 8.04], "O95": [0.73, 2.04, 0.3]}}, {"charge": "+1", "unpaired_electrons": 0, "carriers": "on or beside the defect", "lowest_of_the_charges_tried_at_fermi_levels": "above 0.11 eV and below 3.45 eV", "formation_energy_in_r2scan_ev": 5.2, "correction_included_in_hse06_ev": 0.29, "bonds_of_the_added_Se": "O at 1.64, O at 1.85, O at 1.87, O at 2.20 Å", "unpaired_electrons_tried_in_either_method": [0, 2], "starts": {"HSE06": 1, "r²SCAN": 32}, "largest_force_ev_per_angstrom": 0.036, "relaxed_positions_of_atoms_that_moved_over_0.15_angstrom": {"Al9": [9.88, 3.17, 0.94], "Al11": [12.07, 2.41, 9.47], "Al13": [10.1, 0.51, 0.19], "Al17": [3.54, 8.21, 3.63], "Al18": [0.34, 10.35, 8.07], "Al27": [2.86, 9.87, 0.42], "Al30": [5.59, 5.83, 9.36], "O45": [2.21, 9.86, 4.48], "O49": [10.42, 3.41, 5.22], "O52": [3.28, 9.24, 2.19], "O55": [9.81, 0.49, 9.17], "O56": [4.87, 5.49, 6.13], "O60": [3.18, 8.51, 10.32], "O62": [6.98, 5.07, 10.3], "O65": [2.76, 3.35, 10.62], "O68": [8.29, 3.56, 8.51], "O69": [0.97, 8.02, 2.8], "O70": [10.12, 6.11, 7.6], "O75": [6.91, 5.77, 8.04], "O76": [0.95, 3.33, 8.22], "O78": [4.65, 5.92, 0.1], "O81": [9.61, 9.7, 6.82], "O82": [2.22, 0.74, 9.44], "O86": [8.86, 1.66, 0.76], "O90": [7.53, 9.81, 5.05], "O92": [1.09, 8.7, 7.99], "O95": [0.75, 2.04, 0.24], "O105": [10.04, 0.02, 2.88], "Se110": [8.35, 5.11, 9.04]}}, {"charge": "0", "unpaired_electrons": 1, "carriers": "on or beside the defect", "lowest_of_the_charges_tried_at_fermi_levels": "above 3.45 eV", "formation_energy_in_r2scan_ev": 7.77, "bonds_of_the_added_Se": "O at 1.67, O at 1.88, O at 2.27 Å", "atoms_with_most_spin": [{"atom": "Se110", "spin": 0.6}, {"atom": "O62", "spin": 0.12, "from_the_added_atom_angstrom": 2.3, "bonds": "Al at 1.67, Al at 1.72, Se at 2.27 Å"}, {"atom": "O68", "spin": 0.12, "from_the_added_atom_angstrom": 1.7, "bonds": "Se at 1.67, Al at 1.78 Å"}], "other_minima": [{"uncorrected_energy_over_this_in_hse06_ev": 0.13, "unpaired_electrons": 1}], "unpaired_electrons_tried_in_either_method": [1], "starts": {"HSE06": 2, "r²SCAN": 24}, "largest_force_ev_per_angstrom": 0.028, "relaxed_positions_of_atoms_that_moved_over_0.15_angstrom": {"Al1": [9.91, 7.93, 7.07], "Al4": [1.09, 5.11, 7.98], "Al7": [1.94, 7.66, 9.12], "Al9": [9.88, 3.2, 0.91], "Al11": [12.07, 2.45, 9.49], "Al13": [10.09, 0.52, 0.18], "Al16": [2.08, 2.7, 1.46], "Al17": [3.52, 8.21, 3.62], "Al18": [0.34, 10.43, 8.06], "Al27": [2.84, 9.86, 0.39], "Al28": [8.16, 0.24, 6.31], "Al29": [4.72, 7.87, 10.79], "Al30": [5.65, 5.8, 9.43], "Al38": [6.29, 8.53, 5.04], "O45": [2.21, 9.89, 4.48], "O49": [10.38, 3.44, 5.21], "O52": [3.27, 9.23, 2.18], "O55": [9.79, 0.51, 9.16], "O60": [3.14, 8.51, 10.29], "O62": [6.93, 5.13, 10.37], "O63": [3.27, 7.35, 7.78], "O65": [2.77, 3.37, 10.64], "O68": [8.14, 3.3, 8.76], "O69": [0.98, 8.03, 2.78], "O70": [10.47, 6.39, 7.7], "O75": [6.9, 5.71, 8.0], "O76": [0.97, 3.36, 8.22], "O78": [4.63, 5.95, 0.14], "O81": [9.6, 9.75, 6.83], "O82": [2.21, 0.77, 9.43], "O86": [8.88, 1.66, 0.78], "O90": [7.53, 9.78, 5.04], "O92": [1.17, 8.84, 7.95], "O95": [0.76, 2.02, 0.25], "O97": [10.1, 4.55, 10.42], "O98": [0.53, 7.93, 5.61], "O105": [10.04, 0.0, 2.89], "Se110": [8.46, 4.94, 8.71]}}]}